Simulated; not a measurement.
{"formula": "Ta2MoCo", "space_group": "Fm-3m", "property": "optical response and colour of a metal", "method": {"name": "r²SCAN", "program": "dft", "known_error": "In our tests on 21 metals, its reflectance near 633 nm missed the measured one by 4 percentage points in the median, but by 19 to 28 in copper, TiN and AuAl₂, and in an earlier test by 38 in VN."}, "notes": ["The spectrum is that of independent particles, without local fields or spin–orbit coupling. The free electrons' damping isn't calculated, but taken as 0.1 eV. The transitions between bands are smeared by 0.1 eV, and their lifetimes, which would smooth peaks and dips, are left out.", "A reflectance is a flat surface's at normal incidence, and the colour is that of its mirror reflection in daylight. They and ε are means over polarisations. The film is free-standing and has that mean ε, and the sunlight is AM1.5G. The sphere is far smaller than the wavelength, and a value for a range is a mean over photon energy.", "These are the figures of the magnetic order that is given, and can change much with that order. The plasma energy and colour can be far off if the moments are false.", "The lowest plasmon is taken as the first energy at which ε₁ rises through zero with an ε₂ under 2, or under 5 if that zero is sharp. The strongest peak of energy loss can lie far higher. Over 8 eV ε₁ often grazes zero, so the plasmon can be many eV wide, and another zero could have counted. Its energy hasn't been tested against measurement.", "The remaining notes are on the crystal's structure and ground state.", "r²SCAN puts the magnetic metals Cr, Fe and Co too low in energy beside many of their compounds, so one that has been made can seem unstable, most of all where that element is among its competing phases.", "r²SCAN can give a metal moments that are too large, or that the real one lacks, and can choose the wrong order."], "structure": {"cell": {"a": 6.295}, "sites": [["Ta", "8c", 0.25, 0.25, 0.25], ["Mo", "4a", 0, 0, 0], ["Co", "4b", 0.5, 0.5, 0.5]], "relaxed_in": "r²SCAN", "starting_structure": "a calculated one from the Alexandria database"}, "values": {"unscreened_plasma_energy_of_free_electrons_eV": 4.89, "lowest_plasmon_eV": 15.62, "interband_onset_eV": null, "reflectance_percent": {"450 nm": 58, "550 nm": 58, "633 nm": 58, "650 nm": 57}, "permittivity_at_633_nm": {"ε1": 11, "ε2": 33}, "interband_ε2": {"0.5 eV": 13, "0.75 eV": 18, "1 eV": 20, "1.25 eV": 29, "1.5 eV": 35, "2 eV": 32, "3 eV": 26, "5 eV": 14}, "colour_CIELAB": {"L*": 81, "a*": -1, "b*": 0, "C*": 1}, "sunlight_absorbed_by_an_opaque_piece_percent": 42, "daylight_through_a_10_nm_film_percent": 13, "absorption_of_a_small_sphere_in_water_um2_per_um3": {"400 to 700 nm": 8.2, "700 to 1350 nm": 3.3}, "mean_interband_ε2_from_800_to_2500_nm": 23}, "ground_state": {"method": "r²SCAN", "program": "dft", "energy_above_hull_meV_per_atom": 56, "magnetic_order": "ferromagnetic"}, "notes_on_the_results": {"notes": ["The mean ε₁ first rises through zero at 0.78 eV, but with an ε₂ of 24 that is too damped to count as a plasmon. The lowest zero that is sharp, or has little loss, is the plasmon at 15.62 eV.", "Up to 8 eV, the mean ε₂ of the transitions between bands has a local peak of 35 at 1.5 eV. It is already over 1 at 0.3 eV, the lowest energy that is looked at, so no onset is given. A clear window, in which it stays under 1 just above the plasmon, is looked for only where the plasmon lies under 5 eV.", "The absorption of a small sphere of it in water has no strong, clear peak between 0.5 and 5 eV, but rises to 37 μm² per μm³ by 5 eV. The sphere's plasmon needs ε₁ near −3.5 and a small ε₂."]}, "run_times": {"this_property": ["r²SCAN single point with independent-particle optics (4 atoms, 15×15×15 k-mesh, 70 bands, k·p interpolation between the k-points, spin-polarised): 1.9 min on 4 vCPUs (Intel Xeon)."]}}